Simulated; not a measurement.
{"subject": "A step of wet etching: the Si–O bond of SiF₃–OHf(OH)₃, attacked in water by water, with 3 further water molecules", "context": "The cluster is a free molecule that stands for one site of a silicate of Hf, with no lattice to hold it. A metal starts with at most four neighbours here, fewer than it has in many solids, and so may react far more easily than its film. Its levels include its uptake of water, which is taken to be fast, so they aren't like for like with a nonmetal's. It can take up only the case's own few waters, which it shares with any second metal, so it may still have too few. The etchant is met in rinses and every aqueous bath. Clusters and etchants are crossed systematically, so this needn't be a workable etch, and one step's rate isn't a film's etch rate.", "cluster_smiles": "[OH][Hf]([OH])([OH])[O:2][Si:1](F)(F)F", "etchant_smiles": "[OH2:3]", "numbered_atoms": "1 is the centre, 2 leaves it, and 3 or an atom like it attacks. Protons on N, O, S and halogens are free to move, so the names are of the starting forms.", "total_charge": 0, "method": {"search": "A learned potential (OrbMol-v2), with a correction for the solvent that we fitted to DFT, searched at random for the complexes, intermediates and saddles, with protons passing directly or by way of the other molecules. It kept only paths on which the named etchant breaks the named bond, though a water may bind the centre too, and which leave the cluster's other bonds whole. So an attack by another of the molecules, on another bond or on a capping group may be faster. It also left out structures with a further bridge to a metal, which can be much lower. Most of that search ran on a quicker network that we taught to copy the potential, which then refined the lowest. A second search tried more of the waters on each metal, and other ways of sharing them and their protons, at the minima and saddles of the likelier paths, and a third did so again at those that then seemed to decide the barrier. DFT converged those that seemed clearly lower, and ωB97M-V chose among them. B3LYP-D4 binds each of a metal's ligands about 10 kJ/mol more weakly than ωB97M-V. That, and its liking for H₃O⁺, were then allowed for in choosing those forms, the paths and the side wells. All structures are closed shells, so no path by way of radicals, or of the solid's own electrons and holes, was searched.", "structures_and_vibrations": "B3LYP-D4 in PySCF, in a C-PCM continuum of water with SMD's radii (but at least 2 Å for metals), then converged the lowest candidates, followed each saddle downhill to both its ends by relaxations in short steps, and gave the vibrations, by differences of its forces. Its basis is def2-SVP on H to F, and def2-TZVP on heavier atoms without the main groups' f functions, with diffuse functions on N, chalcogens and halogens. Every structure, vibration and energy here is from DFT or beyond. ", "energies": "Final energies are single points by PySCF, in the def2-TZVPD basis with density fitting, in SMD's continuum of water at 25 °C, with SMD18's radii for Br and I and at least 2 Å for each metal. Elements past Kr have def2's scalar-relativistic core potentials, and there is no other relativity, no spin–orbit coupling and no counterpoise correction. The second continuum is C-PCM, with 1.2 times the van der Waals radii (1.32 Å for H, and at least 2.4 Å for metals) and no surface tensions. The values in a vacuum are on the same structures. There most ions with two or more negative charges don't bind their last electrons, which only the basis holds in. CCSD(T) is a composite estimate of its basis limit in a vacuum, with ωB97M-V's solvation energy added: Hartree–Fock in quadruple zeta, MP2's correlation extrapolated from triple and quadruple zeta (both by PySCF), and Psi4's DLPNO-CCSD(T) less its local MP2 in triple zeta, with its normal cut-offs, but for a tight one on pairs and looser ones on triples. The bases are jun-cc-pV(n+d)Z for H, B to F and Al to Cl, cc-pwCVnZ for the d block, and aug-cc-pwCVnZ less its highest diffuse shell for the heavier p block, with core potentials from Cu on. The d block's outer cores and the heavier p block's d shells are correlated, and other cores are frozen. On 14 small reactions of ours, the local approximation was 0.014 eV (0.6% of their mean size) from canonical CCSD(T) on average, and at most 0.04 eV (3%), and bound every complex a little too weakly.", "charges_and_bond_orders": "Charges, Wiberg's bond orders (both in intrinsic atomic orbitals) and frontier levels are ωB97M-V's in SMD. Atoms are numbered by their lines in that point's own structure, and angles are in degrees.", "free_energies": "A free energy adds to each method's energy the zero-point and thermal terms of a rigid rotor and harmonic oscillator, with Grimme's free-rotor entropy for soft modes, at 1 mol/L. Each state is the lowest arrangement that was found for it, with no symmetry number or entropy of conformers, so values are for one bond. Changes of conformer and of hydrogen bonds, the moves of protons away from an intermediate's centre or within the reactants' and products' complexes, and a metal's uptake of water are all taken to be fast.", "barriers_and_rates": "The barrier is the largest rise in free energy along the path, from the separate reactants, their complex, or any intermediate that is reached before that rise's top. B3LYP-D4, with estimated thermal terms, judges which minima off the path are so reached. But where such a minimum seemed deep enough to raise the barrier, and its way in lay within about 30 kJ/mol of that top, ωB97M-V at 25 °C settles it for all methods. Every method's barrier is along the path that is lowest by ωB97M-V, which needn't be its own lowest. Rates are Eyring's, with no tunnelling or recrossing. The continuum is that of pure water at 25 °C at every temperature, which is a rough stand-in for a hot or concentrated bath, and its own entropy is counted in the energy. Bringing molecules together costs a gas's entropy here, so a barrier from the separate reactants probably grows too fast with temperature, by roughly 15 kJ/mol in 100 K, and these rates give no reliable activation energy."}, "known_errors": "These calculations missed their check against measurements, in every method. On 31 measured rates of molecules in water, ωB97M-V's barriers are 13 kJ/mol (17%) off on average, which is over a hundredfold in rate. It orders 49 of 53 clearly different pairs of molecules' rates rightly, but its differences are about as far off as the measured ones are large. Against 19 etch rates of Si, Ge and their compounds, each taken as one site's barrier, it's 27 kJ/mol (30%) off, and orders only 16 of 21 clear pairs rightly, so it doesn't predict selectivities. Its 22 activation energies are 30 kJ/mol (51%) too low on average. No molecule tested an oxidation, fluoride's attack on Si, or any bond of Si or Ge but Si–O, and nothing tested HfO₂, ZrO₂, a low-k film or any III–V compound but AlN. For Si–O bonds, ωB97M-V's barriers are 13 kJ/mol (19%) too high on average for four methylsiloxanes with H₃O⁺ and OH⁻, but 30 (30%) too low against six etch rates of silica. In our own tests, three new searches in place of the one, with an earlier and less thorough way of following them up, moved 102 barriers by 4 kJ/mol (6%) on average, 13 of them by over 10, and by at most 26. Converging and vibrating the structures again in a triple-zeta basis on every atom moved 21 smaller cases' barriers by 1.2 kJ/mol (1.4%) on average, and by at most 4. The forces leave out the grid's response. Adding it, on a finer grid, moved 34 structures' free energies by 0.3 kJ/mol on average (0.4% of a typical barrier), and by at most 3.", "separate_reactants": {"about": "The zero of every level is the cluster alone at 1 mol/L, and the etchant together with its waters at 13.8 mol/L, which is pure water's 55.3 shared among such clusters, each in the continuum. Its metal has taken up no more water there, so the other levels include any that it then binds.", "cluster": {"centre": "Si6", "centre's_charge": 2.12, "centre's_neighbours": [{"atoms": "Si6–O5", "group": "O(Hf), which leaves", "length_ang": 1.564, "bond_order": 0.89, "charge": -0.98, "hydrogen_bonds_accepted": 0}, {"atoms": "Si6–F7", "group": "F", "length_ang": 1.594, "bond_order": 0.64, "charge": -0.58, "hydrogen_bonds_accepted": 0, "angle_from_the_leaving_atom": 113}, {"atoms": "Si6–F8", "group": "F", "length_ang": 1.594, "bond_order": 0.64, "charge": -0.58, "hydrogen_bonds_accepted": 0, "angle_from_the_leaving_atom": 113}, {"atoms": "Si6–F9", "group": "F", "length_ang": 1.594, "bond_order": 0.64, "charge": -0.58, "hydrogen_bonds_accepted": 0, "angle_from_the_leaving_atom": 113}], "highest_filled_eV": -11.536, "lowest_empty_eV": 0.482, "imaginary_modes_counted_as_real_per_cm": ["28i"]}, "etchant_with_its_waters": {"molecules": "4 H₂O", "highest_filled_eV": -11.552}}, "mechanism": "associative: the centre takes a new group, and the bond breaks afterwards", "lowest_path_found": [{"point": "the reactants' complex", "molecules": "HfSiH₇O₆F₃ + 2 H₂O", "free_energy_at_25_C_kJ_per_mol": {"ωB97M-V": -50.9, "PBE0-D3(BJ)": -36.2, "r²SCAN-D4": -49.8, "LC-ωPBE-D3(BJ)": -47.4, "ωB97M-V in C-PCM": -74.1}, "energy_without_thermal_terms_by_ωB97M-V_kJ_per_mol": -106.9, "centre": "Si6", "centre's_charge": 2.09, "centre's_neighbours": [{"atoms": "Si6–O5", "group": "O(Hf), which leaves", "length_ang": 1.558, "bond_order": 0.93, "charge": -1.0, "hydrogen_bonds_accepted": 0}, {"atoms": "Si6–F7", "group": "F", "length_ang": 1.597, "bond_order": 0.64, "charge": -0.58, "hydrogen_bonds_accepted": 0, "angle_from_the_leaving_atom": 114}, {"atoms": "Si6–F8", "group": "F", "length_ang": 1.6, "bond_order": 0.64, "charge": -0.58, "hydrogen_bonds_accepted": 0, "angle_from_the_leaving_atom": 113}, {"atoms": "Si6–F9", "group": "F", "length_ang": 1.598, "bond_order": 0.63, "charge": -0.58, "hydrogen_bonds_accepted": 0, "angle_from_the_leaving_atom": 115}]}, {"point": "saddle 1", "what": "Between the two ends of its descents, Si6–O13 forms and H23 moves from O13 to O12.", "unstable_mode_per_cm": "172i", "that_mode_mostly_changes": ["Si6–O13"], "free_energy_at_25_C_kJ_per_mol": {"ωB97M-V": -26.1, "PBE0-D3(BJ)": -6.1, "r²SCAN-D4": -22.6, "LC-ωPBE-D3(BJ)": -19.1, "ωB97M-V in C-PCM": -45.1}, "energy_without_thermal_terms_by_ωB97M-V_kJ_per_mol": -86.5, "centre": "Si6", "centre's_charge": 2.04, "centre's_neighbours": [{"atoms": "Si6–O5", "group": "O(Hf), which leaves", "length_ang": 1.582, "bond_order": 0.86, "charge": -0.97, "hydrogen_bonds_accepted": 0}, {"atoms": "Si6–F7", "group": "F", "length_ang": 1.641, "bond_order": 0.58, "charge": -0.61, "hydrogen_bonds_accepted": 0, "angle_from_the_leaving_atom": 103}, {"atoms": "Si6–F8", "group": "F", "length_ang": 1.608, "bond_order": 0.62, "charge": -0.58, "hydrogen_bonds_accepted": 0, "angle_from_the_leaving_atom": 121}, {"atoms": "Si6–F9", "group": "F", "length_ang": 1.62, "bond_order": 0.6, "charge": -0.57, "hydrogen_bonds_accepted": 1, "angle_from_the_leaving_atom": 121}, {"atoms": "Si6–O13", "group": "OH₂", "length_ang": 2.247, "bond_order": 0.23, "charge": -0.75, "hydrogen_bonds_accepted": 0, "angle_from_the_leaving_atom": 85}]}, {"point": "intermediate 1", "what": "an adduct", "molecules": "HfSiH₉O₇F₃ + H₂O", "free_energy_at_25_C_kJ_per_mol": {"ωB97M-V": -57.2, "PBE0-D3(BJ)": -39.3, "r²SCAN-D4": -54.5, "LC-ωPBE-D3(BJ)": -55.3, "ωB97M-V in C-PCM": -71.0}, "energy_without_thermal_terms_by_ωB97M-V_kJ_per_mol": -123.8, "centre": "Si6", "centre's_charge": 1.98, "centre's_neighbours": [{"atoms": "Si6–O5", "group": "O(Hf), which leaves", "length_ang": 1.631, "bond_order": 0.75, "charge": -0.94, "hydrogen_bonds_accepted": 0}, {"atoms": "Si6–F7", "group": "F", "length_ang": 1.757, "bond_order": 0.44, "charge": -0.62, "hydrogen_bonds_accepted": 1, "angle_from_the_leaving_atom": 92}, {"atoms": "Si6–F8", "group": "F", "length_ang": 1.709, "bond_order": 0.5, "charge": -0.66, "hydrogen_bonds_accepted": 0, "angle_from_the_leaving_atom": 94}, {"atoms": "Si6–F9", "group": "F", "length_ang": 1.644, "bond_order": 0.59, "charge": -0.61, "hydrogen_bonds_accepted": 0, "angle_from_the_leaving_atom": 118}, {"atoms": "Si6–O13", "group": "OH", "length_ang": 1.683, "bond_order": 0.67, "charge": -0.89, "hydrogen_bonds_accepted": 1, "angle_from_the_leaving_atom": 121}]}, {"point": "saddle 2", "what": "Between the two ends of its descents, H20 moves from O13 to O5 and H23 moves from O11 to O13.", "unstable_mode_per_cm": "404i", "that_mode_mostly_changes": ["O5–H20", "O13–H20"], "free_energy_at_25_C_kJ_per_mol": {"ωB97M-V": -14.0, "PBE0-D3(BJ)": -1.1, "r²SCAN-D4": -20.5, "LC-ωPBE-D3(BJ)": -14.7, "ωB97M-V in C-PCM": -29.1}, "energy_without_thermal_terms_by_ωB97M-V_kJ_per_mol": -78.6, "centre": "Si6", "centre's_charge": 1.99, "centre's_neighbours": [{"atoms": "Si6–O5", "group": "O(Hf), which leaves", "length_ang": 1.655, "bond_order": 0.69, "charge": -0.95, "hydrogen_bonds_accepted": 1}, {"atoms": "Si6–F7", "group": "F", "length_ang": 1.704, "bond_order": 0.51, "charge": -0.65, "hydrogen_bonds_accepted": 0, "angle_from_the_leaving_atom": 94}, {"atoms": "Si6–F8", "group": "F", "length_ang": 1.641, "bond_order": 0.6, "charge": -0.6, "hydrogen_bonds_accepted": 0, "angle_from_the_leaving_atom": 118}, {"atoms": "Si6–F9", "group": "F", "length_ang": 1.74, "bond_order": 0.46, "charge": -0.62, "hydrogen_bonds_accepted": 1, "angle_from_the_leaving_atom": 92}, {"atoms": "Si6–O10", "group": "OH", "length_ang": 1.682, "bond_order": 0.67, "charge": -0.89, "hydrogen_bonds_accepted": 1, "angle_from_the_leaving_atom": 116}], "other_changing_bonds": [{"atoms": "O5–H20", "length_ang": 1.316, "bond_order": 0.31}, {"atoms": "O11–H23", "length_ang": 1.542, "bond_order": 0.18}, {"atoms": "O13–H20", "length_ang": 1.13, "bond_order": 0.5}, {"atoms": "O13–H23", "length_ang": 1.035, "bond_order": 0.64}]}, {"point": "intermediate 2", "what": "an adduct", "molecules": "HfSiH₉O₇F₃ + H₂O", "free_energy_at_25_C_kJ_per_mol": {"ωB97M-V": -37.2, "PBE0-D3(BJ)": -19.3, "r²SCAN-D4": -34.8, "LC-ωPBE-D3(BJ)": -33.1, "ωB97M-V in C-PCM": -46.6}, "energy_without_thermal_terms_by_ωB97M-V_kJ_per_mol": -110.8, "centre": "Si6", "centre's_charge": 2.01, "centre's_neighbours": [{"atoms": "Si6–O5", "group": "OH(Hf), which leaves", "length_ang": 1.701, "bond_order": 0.62, "charge": -0.83, "hydrogen_bonds_accepted": 0}, {"atoms": "Si6–F7", "group": "F", "length_ang": 1.701, "bond_order": 0.49, "charge": -0.61, "hydrogen_bonds_accepted": 1, "angle_from_the_leaving_atom": 89}, {"atoms": "Si6–F8", "group": "F", "length_ang": 1.698, "bond_order": 0.52, "charge": -0.65, "hydrogen_bonds_accepted": 0, "angle_from_the_leaving_atom": 90}, {"atoms": "Si6–F9", "group": "F", "length_ang": 1.633, "bond_order": 0.6, "charge": -0.6, "hydrogen_bonds_accepted": 0, "angle_from_the_leaving_atom": 119}, {"atoms": "Si6–O13", "group": "OH", "length_ang": 1.668, "bond_order": 0.7, "charge": -0.89, "hydrogen_bonds_accepted": 1, "angle_from_the_leaving_atom": 120}]}, {"point": "saddle 3", "what": "Between the two ends of its descents, Si6–O13 forms.", "unstable_mode_per_cm": "77i", "that_mode_mostly_changes": ["Si6–O13"], "free_energy_at_25_C_kJ_per_mol": {"ωB97M-V": -19.0, "PBE0-D3(BJ)": 2.3, "r²SCAN-D4": -14.1, "LC-ωPBE-D3(BJ)": -16.0, "ωB97M-V in C-PCM": -37.1}, "energy_without_thermal_terms_by_ωB97M-V_kJ_per_mol": -80.1, "centre": "Si6", "centre's_charge": 2.01, "centre's_neighbours": [{"atoms": "Si6–O5", "group": "OH(Hf), which leaves", "length_ang": 1.773, "bond_order": 0.53, "charge": -0.83, "hydrogen_bonds_accepted": 0}, {"atoms": "Si6–F7", "group": "F", "length_ang": 1.681, "bond_order": 0.55, "charge": -0.63, "hydrogen_bonds_accepted": 0, "angle_from_the_leaving_atom": 168}, {"atoms": "Si6–F8", "group": "F", "length_ang": 1.632, "bond_order": 0.59, "charge": -0.61, "hydrogen_bonds_accepted": 0, "angle_from_the_leaving_atom": 96}, {"atoms": "Si6–F9", "group": "F", "length_ang": 1.655, "bond_order": 0.57, "charge": -0.61, "hydrogen_bonds_accepted": 0, "angle_from_the_leaving_atom": 88}, {"atoms": "Si6–O10", "group": "OH", "length_ang": 1.683, "bond_order": 0.66, "charge": -0.87, "hydrogen_bonds_accepted": 1, "angle_from_the_leaving_atom": 87}, {"atoms": "Si6–O13", "group": "OH₂", "length_ang": 3.039, "bond_order": 0.05, "charge": -0.82, "hydrogen_bonds_accepted": 0, "angle_from_the_leaving_atom": 81}]}, {"point": "intermediate 3", "what": "an adduct", "molecules": "HfSiH₁₁O₈F₃", "free_energy_at_25_C_kJ_per_mol": {"ωB97M-V": -35.8, "PBE0-D3(BJ)": -13.2, "r²SCAN-D4": -32.4, "LC-ωPBE-D3(BJ)": -35.5, "ωB97M-V in C-PCM": -55.9}, "energy_without_thermal_terms_by_ωB97M-V_kJ_per_mol": -106.2, "centre": "Si6", "centre's_charge": 1.96, "centre's_neighbours": [{"atoms": "Si6–O5", "group": "OH(Hf), which leaves", "length_ang": 1.81, "bond_order": 0.48, "charge": -0.83, "hydrogen_bonds_accepted": 0}, {"atoms": "Si6–F7", "group": "F", "length_ang": 1.698, "bond_order": 0.52, "charge": -0.64, "hydrogen_bonds_accepted": 0, "angle_from_the_leaving_atom": 89}, {"atoms": "Si6–F8", "group": "F", "length_ang": 1.687, "bond_order": 0.53, "charge": -0.64, "hydrogen_bonds_accepted": 0, "angle_from_the_leaving_atom": 175}, {"atoms": "Si6–F9", "group": "F", "length_ang": 1.683, "bond_order": 0.53, "charge": -0.64, "hydrogen_bonds_accepted": 0, "angle_from_the_leaving_atom": 92}, {"atoms": "Si6–O10", "group": "OH", "length_ang": 1.735, "bond_order": 0.57, "charge": -0.88, "hydrogen_bonds_accepted": 1, "angle_from_the_leaving_atom": 88}, {"atoms": "Si6–O13", "group": "OH₂", "length_ang": 1.936, "bond_order": 0.37, "charge": -0.71, "hydrogen_bonds_accepted": 0, "angle_from_the_leaving_atom": 88}]}, {"point": "saddle 4", "what": "Between the two ends of its descents, H20 moves from O13 to O11.", "unstable_mode_per_cm": "534i", "that_mode_mostly_changes": ["O13–H20", "O11–H20"], "free_energy_at_25_C_kJ_per_mol": {"ωB97M-V": -31.4, "PBE0-D3(BJ)": -12.7, "r²SCAN-D4": -33.8, "LC-ωPBE-D3(BJ)": -35.0, "ωB97M-V in C-PCM": -47.3}, "energy_without_thermal_terms_by_ωB97M-V_kJ_per_mol": -96.6, "note": "By ωB97M-V, with the thermal terms, it lies under a neighbouring minimum, and so is no barrier from that side.", "centre": "Si6", "centre's_charge": 1.95, "centre's_neighbours": [{"atoms": "Si6–O5", "group": "OH(Hf), which leaves", "length_ang": 1.844, "bond_order": 0.45, "charge": -0.83, "hydrogen_bonds_accepted": 0}, {"atoms": "Si6–F7", "group": "F", "length_ang": 1.697, "bond_order": 0.52, "charge": -0.65, "hydrogen_bonds_accepted": 0, "angle_from_the_leaving_atom": 177}, {"atoms": "Si6–F8", "group": "F", "length_ang": 1.701, "bond_order": 0.51, "charge": -0.65, "hydrogen_bonds_accepted": 0, "angle_from_the_leaving_atom": 87}, {"atoms": "Si6–F9", "group": "F", "length_ang": 1.701, "bond_order": 0.51, "charge": -0.65, "hydrogen_bonds_accepted": 0, "angle_from_the_leaving_atom": 90}, {"atoms": "Si6–O10", "group": "OH", "length_ang": 1.77, "bond_order": 0.53, "charge": -0.88, "hydrogen_bonds_accepted": 1, "angle_from_the_leaving_atom": 90}, {"atoms": "Si6–O13", "group": "OH", "length_ang": 1.812, "bond_order": 0.47, "charge": -0.8, "hydrogen_bonds_accepted": 1, "angle_from_the_leaving_atom": 88}], "other_changing_bonds": [{"atoms": "O11–H20", "length_ang": 1.178, "bond_order": 0.44}, {"atoms": "O13–H20", "length_ang": 1.235, "bond_order": 0.39}]}, {"point": "intermediate 4", "what": "an adduct", "molecules": "HfSiH₁₁O₈F₃", "free_energy_at_25_C_kJ_per_mol": {"ωB97M-V": -25.5, "PBE0-D3(BJ)": -4.8, "r²SCAN-D4": -25.1, "LC-ωPBE-D3(BJ)": -27.9, "ωB97M-V in C-PCM": -38.8}, "energy_without_thermal_terms_by_ωB97M-V_kJ_per_mol": -98.0, "centre": "Si6", "centre's_charge": 1.94, "centre's_neighbours": [{"atoms": "Si6–O5", "group": "OH(Hf), which leaves", "length_ang": 1.863, "bond_order": 0.43, "charge": -0.82, "hydrogen_bonds_accepted": 0}, {"atoms": "Si6–F7", "group": "F", "length_ang": 1.701, "bond_order": 0.51, "charge": -0.65, "hydrogen_bonds_accepted": 0, "angle_from_the_leaving_atom": 178}, {"atoms": "Si6–F8", "group": "F", "length_ang": 1.705, "bond_order": 0.51, "charge": -0.65, "hydrogen_bonds_accepted": 0, "angle_from_the_leaving_atom": 87}, {"atoms": "Si6–F9", "group": "F", "length_ang": 1.71, "bond_order": 0.51, "charge": -0.65, "hydrogen_bonds_accepted": 0, "angle_from_the_leaving_atom": 89}, {"atoms": "Si6–O10", "group": "OH", "length_ang": 1.777, "bond_order": 0.53, "charge": -0.87, "hydrogen_bonds_accepted": 1, "angle_from_the_leaving_atom": 90}, {"atoms": "Si6–O13", "group": "OH", "length_ang": 1.776, "bond_order": 0.52, "charge": -0.86, "hydrogen_bonds_accepted": 1, "angle_from_the_leaving_atom": 88}]}, {"point": "saddle 5", "what": "Between the two ends of its descents, Si6–O5 breaks.", "unstable_mode_per_cm": "37i", "that_mode_mostly_changes": ["O5–Si6"], "free_energy_at_25_C_kJ_per_mol": {"ωB97M-V": -12.1, "PBE0-D3(BJ)": 9.0, "r²SCAN-D4": -9.6, "LC-ωPBE-D3(BJ)": -8.0, "ωB97M-V in C-PCM": -23.6}, "energy_without_thermal_terms_by_ωB97M-V_kJ_per_mol": -80.6, "centre": "Si6", "centre's_charge": 1.99, "centre's_neighbours": [{"atoms": "Si6–O5", "group": "OH(Hf), which leaves", "length_ang": 2.859, "bond_order": 0.07, "charge": -0.83, "hydrogen_bonds_accepted": 0}, {"atoms": "Si6–F7", "group": "F", "length_ang": 1.684, "bond_order": 0.54, "charge": -0.63, "hydrogen_bonds_accepted": 0, "angle_from_the_leaving_atom": 79}, {"atoms": "Si6–F8", "group": "F", "length_ang": 1.68, "bond_order": 0.55, "charge": -0.62, "hydrogen_bonds_accepted": 0, "angle_from_the_leaving_atom": 74}, {"atoms": "Si6–F9", "group": "F", "length_ang": 1.641, "bond_order": 0.57, "charge": -0.62, "hydrogen_bonds_accepted": 0, "angle_from_the_leaving_atom": 172}, {"atoms": "Si6–O10", "group": "OH", "length_ang": 1.721, "bond_order": 0.61, "charge": -0.88, "hydrogen_bonds_accepted": 1, "angle_from_the_leaving_atom": 82}, {"atoms": "Si6–O13", "group": "OH", "length_ang": 1.714, "bond_order": 0.62, "charge": -0.88, "hydrogen_bonds_accepted": 1, "angle_from_the_leaving_atom": 84}]}, {"point": "the products' complex", "molecules": "HfH₉O₆⁺ + SiH₂O₂F₃⁻", "free_energy_at_25_C_kJ_per_mol": {"ωB97M-V": -49.9, "PBE0-D3(BJ)": -32.3, "r²SCAN-D4": -47.9, "LC-ωPBE-D3(BJ)": -47.6, "ωB97M-V in C-PCM": -59.3}, "energy_without_thermal_terms_by_ωB97M-V_kJ_per_mol": -117.1, "centre": "Si6", "centre's_charge": 2.01, "centre's_neighbours": [{"atoms": "Si6–O5", "group": "OH(Hf), which leaves", "length_ang": 6.111, "bond_order": 0, "charge": -0.87, "hydrogen_bonds_accepted": 0}, {"atoms": "Si6–F7", "group": "F", "length_ang": 1.697, "bond_order": 0.52, "charge": -0.65, "hydrogen_bonds_accepted": 0}, {"atoms": "Si6–F8", "group": "F", "length_ang": 1.716, "bond_order": 0.47, "charge": -0.61, "hydrogen_bonds_accepted": 1}, {"atoms": "Si6–F9", "group": "F", "length_ang": 1.634, "bond_order": 0.6, "charge": -0.6, "hydrogen_bonds_accepted": 0}, {"atoms": "Si6–O10", "group": "OH", "length_ang": 1.674, "bond_order": 0.68, "charge": -0.88, "hydrogen_bonds_accepted": 1}, {"atoms": "Si6–O13", "group": "OH", "length_ang": 1.677, "bond_order": 0.67, "charge": -0.88, "hydrogen_bonds_accepted": 1}]}], "barrier": {"at_25_C_kJ_per_mol": {"ωB97M-V": 45.1, "PBE0-D3(BJ)": 48.2, "r²SCAN-D4": 44.9, "LC-ωPBE-D3(BJ)": 47.3, "ωB97M-V in C-PCM": 50.5}, "range_over_the_methods_kJ_per_mol": 5.6, "that_range_as_percent_of_ωB97M-V's_barrier": 12, "by_ωB97M-V_it_runs": "from intermediate 1 to saddle 5", "its_parts_by_ωB97M-V_kJ_per_mol": {"energy_in_a_vacuum": 30.6, "the_continuum": 12.6, "zero_point_energy": -1.4, "thermal_enthalpy": -2.9, "minus_T_times_entropy": 6.2}, "the_same_rise_by_the_structures'_B3LYP-D4_kJ_per_mol": 52.8}, "rates": [{"celsius": 25, "barrier_by_ωB97M-V_kJ_per_mol": 45.1, "log10_of_the_rate_per_second_in_pure_water": {"ωB97M-V": 4.9, "PBE0-D3(BJ)": 4.3, "r²SCAN-D4": 4.9, "LC-ωPBE-D3(BJ)": 4.5, "ωB97M-V in C-PCM": 4.0}}, {"celsius": 80, "barrier_by_ωB97M-V_kJ_per_mol": 46.2, "log10_of_the_rate_per_second_in_pure_water": {"ωB97M-V": 6.0, "PBE0-D3(BJ)": 5.6, "r²SCAN-D4": 6.1, "LC-ωPBE-D3(BJ)": 5.7, "ωB97M-V in C-PCM": 5.1}}, {"celsius": 160, "barrier_by_ωB97M-V_kJ_per_mol": 47.7, "log10_of_the_rate_per_second_in_pure_water": {"ωB97M-V": 7.2, "PBE0-D3(BJ)": 6.8, "r²SCAN-D4": 7.2, "LC-ωPBE-D3(BJ)": 6.9, "ωB97M-V in C-PCM": 6.3}}], "another_path": {"mechanism": "associative: the centre takes a new group, and the bond breaks afterwards", "points": ["the reactants' complex", "saddle 1", "intermediate 1", "saddle 2", "intermediate 2", {"point": "saddle 6", "what": "Between the two ends of its descents, Si6–O5 breaks and H24 moves from O13 to O12.", "unstable_mode_per_cm": "79i", "that_mode_mostly_changes": ["O5–Si6", "O12–H24"], "free_energy_at_25_C_kJ_per_mol": {"ωB97M-V": -8.7, "PBE0-D3(BJ)": 6.5, "r²SCAN-D4": -12.4, "LC-ωPBE-D3(BJ)": -2.8, "ωB97M-V in C-PCM": -28.6}, "energy_without_thermal_terms_by_ωB97M-V_kJ_per_mol": -60.9, "centre": "Si6", "centre's_charge": 2.08, "centre's_neighbours": [{"atoms": "Si6–O5", "group": "OH(Hf), which leaves", "length_ang": 2.621, "bond_order": 0.12, "charge": -0.83, "hydrogen_bonds_accepted": 0}, {"atoms": "Si6–F7", "group": "F", "length_ang": 1.596, "bond_order": 0.64, "charge": -0.58, "hydrogen_bonds_accepted": 0, "angle_from_the_leaving_atom": 77}, {"atoms": "Si6–F8", "group": "F", "length_ang": 1.597, "bond_order": 0.64, "charge": -0.58, "hydrogen_bonds_accepted": 0, "angle_from_the_leaving_atom": 75}, {"atoms": "Si6–F9", "group": "F", "length_ang": 1.614, "bond_order": 0.61, "charge": -0.6, "hydrogen_bonds_accepted": 0, "angle_from_the_leaving_atom": 173}, {"atoms": "Si6–O13", "group": "OH", "length_ang": 1.585, "bond_order": 0.87, "charge": -0.95, "hydrogen_bonds_accepted": 1, "angle_from_the_leaving_atom": 82}], "other_changing_bonds": [{"atoms": "O12–H24", "length_ang": 1.372, "bond_order": 0.28}, {"atoms": "O13–H24", "length_ang": 1.084, "bond_order": 0.55}], "other_imaginary_modes_counted_as_real_per_cm": ["11i"]}, "the products' complex"], "barrier_at_25_C_kJ_per_mol": {"ωB97M-V": 48.5, "PBE0-D3(BJ)": 45.7, "r²SCAN-D4": 42.1, "LC-ωPBE-D3(BJ)": 52.5, "ωB97M-V in C-PCM": 45.5}}, "other_minima": [{"point": "intermediate 5", "what": "an adduct", "molecules": "HfSiH₉O₇F₃ + H₂O", "free_energy_at_25_C_kJ_per_mol": {"ωB97M-V": -30.9, "PBE0-D3(BJ)": -11.5, "r²SCAN-D4": -29.1, "LC-ωPBE-D3(BJ)": -25.1, "ωB97M-V in C-PCM": -50.0}, "energy_without_thermal_terms_by_ωB97M-V_kJ_per_mol": -102.2, "centre": "Si6", "centre's_charge": 2.01, "centre's_neighbours": [{"atoms": "Si6–O5", "group": "O(Hf), which leaves", "length_ang": 1.595, "bond_order": 0.83, "charge": -1.0, "hydrogen_bonds_accepted": 0}, {"atoms": "Si6–F7", "group": "F", "length_ang": 1.628, "bond_order": 0.6, "charge": -0.6, "hydrogen_bonds_accepted": 0, "angle_from_the_leaving_atom": 123}, {"atoms": "Si6–F8", "group": "F", "length_ang": 1.623, "bond_order": 0.6, "charge": -0.59, "hydrogen_bonds_accepted": 0, "angle_from_the_leaving_atom": 123}, {"atoms": "Si6–F9", "group": "F", "length_ang": 1.696, "bond_order": 0.52, "charge": -0.61, "hydrogen_bonds_accepted": 1, "angle_from_the_leaving_atom": 97}, {"atoms": "Si6–O13", "group": "OH₂", "length_ang": 1.953, "bond_order": 0.37, "charge": -0.72, "hydrogen_bonds_accepted": 0, "angle_from_the_leaving_atom": 88}]}], "ways_into_side_wells": [{"from": "intermediate 1", "to": "intermediate 5", "point": "saddle 7", "what": "Between the two ends of its descents, H24 moves from O12 to O13.", "unstable_mode_per_cm": "172i", "that_mode_mostly_changes": ["O12–H24", "O13–H24"], "free_energy_at_25_C_kJ_per_mol": {"ωB97M-V": -28.0, "PBE0-D3(BJ)": -13.3, "r²SCAN-D4": -30.1, "LC-ωPBE-D3(BJ)": -26.9, "ωB97M-V in C-PCM": -45.2}, "energy_without_thermal_terms_by_ωB97M-V_kJ_per_mol": -89.0, "centre": "Si6", "centre's_charge": 2.02, "centre's_neighbours": [{"atoms": "Si6–O5", "group": "O(Hf), which leaves", "length_ang": 1.608, "bond_order": 0.8, "charge": -0.96, "hydrogen_bonds_accepted": 0}, {"atoms": "Si6–F7", "group": "F", "length_ang": 1.629, "bond_order": 0.6, "charge": -0.6, "hydrogen_bonds_accepted": 0, "angle_from_the_leaving_atom": 122}, {"atoms": "Si6–F8", "group": "F", "length_ang": 1.674, "bond_order": 0.55, "charge": -0.63, "hydrogen_bonds_accepted": 0, "angle_from_the_leaving_atom": 97}, {"atoms": "Si6–F9", "group": "F", "length_ang": 1.632, "bond_order": 0.59, "charge": -0.6, "hydrogen_bonds_accepted": 0, "angle_from_the_leaving_atom": 122}, {"atoms": "Si6–O13", "group": "OH₂", "length_ang": 1.934, "bond_order": 0.38, "charge": -0.73, "hydrogen_bonds_accepted": 1, "angle_from_the_leaving_atom": 89}], "other_changing_bonds": [{"atoms": "O12–H24", "length_ang": 1.355, "bond_order": 0.29}, {"atoms": "O13–H24", "length_ang": 1.1, "bond_order": 0.54}]}], "net_reaction": {"about": "That bond's reaction with the neutral reagent, between separate molecules in the continuum with no explicit water, each at 1 mol/L but for water, which is pure. Against eight measured equilibria, ωB97M-V's net reactions are 28 kJ/mol (109%) too favourable for the four in which HF replaces a borate's OH, and 6 (47%) off on average for the rest.", "smiles": "O + [OH][Hf]([OH])([OH])[O][Si](F)(F)F >> O[Si](F)(F)F + [OH][Hf]([OH])([OH])[OH]", "free_energy_at_25_C_kJ_per_mol": {"ωB97M-V": 28.6, "PBE0-D3(BJ)": 28.3, "r²SCAN-D4": 26.3, "LC-ωPBE-D3(BJ)": 30.6, "CCSD(T)": 29.7, "ωB97M-V in C-PCM": 24.9}, "energy_without_thermal_terms_by_ωB97M-V_kJ_per_mol": 50.1}, "other_saddles_or_held_points": {"about": "These are the structures' own B3LYP-D4 energies, with no thermal terms, above the reactants' complex. None is on the paths above.", "list": [{"between": ["the products' complex", "intermediate 3"], "is_a_saddle": true, "energy_kJ_per_mol": 57.2, "changing_bonds_ang": ["O–Si 2.45", "O–H 1.51", "O–H 1.03"]}]}, "starts_in_the_search": 10297, "series": ["SiF₃ bound to a metal through O, in which what changes is the group that leaves", "SiF₃–OHf(OH)₃ with each etchant"], "structures_ang": {"the separate cluster": ["O 0.422 1.470 -1.947", "Hf 0.910 0.446 -0.334", "O 1.744 1.639 0.995", "O 2.151 -1.010 -0.812", "O -0.768 -0.358 0.479", "Si -2.120 -1.032 0.880", "F -2.247 -2.543 0.387", "F -3.399 -0.286 0.289", "F -2.351 -1.082 2.456", "H 0.527 2.418 -2.110", "H 2.620 1.568 1.400", "H 2.510 -1.230 -1.683"], "the reactants' complex": ["O -2.987 0.093 1.177", "Hf -1.482 0.244 -0.136", "O -0.265 -0.858 1.455", "O -1.884 -2.002 -0.688", "O 0.305 -0.076 -1.188", "Si 1.494 -0.884 -1.788", "F 2.885 -0.099 -1.781", "F 1.277 -1.287 -3.322", "F 1.795 -2.272 -1.056", "O 1.862 2.373 0.741", "O -0.795 2.086 0.400", "O -2.622 0.692 -1.732", "O 2.275 -0.190 1.500", "H -3.162 -0.384 1.996", "H 0.715 -0.638 1.532", "H -1.889 -2.225 -1.633", "H 0.880 2.314 0.582", "H 2.248 2.571 -0.126", "H -1.304 2.664 0.985", "H -1.319 -2.667 -0.261", "H -2.300 0.843 -2.631", "H -0.628 -0.870 2.354", "H 2.216 0.770 1.242", "H 2.686 -0.198 2.377"], "saddle 1": ["O 1.517 1.549 2.390", "Hf 1.085 0.853 0.553", "O 1.178 2.929 -0.429", "O 3.008 0.750 -0.058", "O 0.678 -1.083 1.071", "Si -0.208 -2.391 1.163", "F 0.900 -3.586 0.969", "F -0.771 -2.913 2.576", "F -1.140 -2.849 -0.080", "O -1.787 -0.843 -2.075", "O 0.661 0.132 -1.611", "O -0.935 1.311 0.546", "O -1.919 -0.962 1.445", "H 0.856 1.734 3.071", "H 1.901 3.124 -1.048", "H 3.412 0.817 -0.932", "H -1.908 -1.208 -2.965", "H -1.782 -1.618 -1.486", "H -0.255 -0.187 -1.844", "H 0.973 0.672 -2.353", "H -1.419 1.738 -0.173", "H 0.373 3.317 -0.809", "H -1.665 -0.068 1.059", "H -2.752 -1.218 1.021"], "intermediate 1": ["O -0.565 0.694 -1.584", "Hf -1.095 0.863 0.609", "O 1.149 1.305 0.656", "O -1.371 1.591 2.450", "O -0.465 -0.977 0.993", "Si 0.590 -2.221 0.994", "F 1.976 -1.140 0.982", "F -0.628 -3.419 1.028", "F 1.139 -2.775 2.441", "O 1.389 -0.881 -2.327", "O -1.097 3.051 -0.076", "O -3.009 0.573 0.131", "O 1.203 -2.849 -0.442", "H 0.201 0.102 -1.876", "H 1.642 0.449 0.738", "H -0.732 1.946 3.080", "H -1.294 0.546 -2.207", "H 2.255 -0.453 -2.249", "H -0.867 3.738 0.571", "H -0.660 3.295 -0.909", "H -3.414 -0.048 -0.489", "H 1.569 1.820 -0.050", "H 1.405 -1.624 -1.673", "H 0.680 -3.588 -0.789"], "saddle 2": ["O 1.072 2.253 0.963", "Hf -0.439 0.945 0.854", "O -1.312 1.392 2.582", "O 0.872 -0.578 1.990", "O 0.249 -0.176 -0.848", "Si 1.035 -1.606 -1.125", "F 2.330 -0.869 -1.951", "F 0.688 -2.435 -2.498", "F -0.222 -2.529 -0.355", "O 2.059 -2.146 0.094", "O -1.646 1.963 -0.478", "O -1.891 -0.856 0.812", "O -0.568 1.246 -2.632", "H 1.725 2.424 0.270", "H -1.939 0.983 3.190", "H 1.406 -1.230 1.468", "H -1.434 -1.634 0.413", "H 2.983 -1.878 -0.029", "H -2.024 2.829 -0.269", "H -0.074 0.530 -1.910", "H -2.275 -1.151 1.652", "H 0.422 -1.088 2.683", "H -1.120 1.741 -1.910", "H 0.102 1.868 -2.966"], "intermediate 2": ["O -1.370 2.124 1.796", "Hf -1.643 0.551 0.598", "O -0.436 1.555 -1.046", "O -2.306 -0.799 1.906", "O 0.533 -0.153 1.248", "Si 2.179 -0.013 0.844", "F 1.869 1.551 0.251", "F 2.465 -1.554 1.499", "F 3.218 0.632 1.926", "O 0.600 -0.487 -2.485", "O -1.334 -1.248 -0.796", "O -3.325 1.137 -0.290", "O 2.715 -0.471 -0.668", "H -0.648 2.259 2.425", "H -0.165 0.970 -1.796", "H -2.455 -1.748 1.801", "H 0.366 -0.981 1.730", "H 0.791 -0.726 -3.404", "H -1.189 -2.105 -0.364", "H -0.628 -1.151 -1.490", "H -4.177 0.680 -0.316", "H 0.421 1.860 -0.672", "H 1.454 -0.509 -1.993", "H 3.065 -1.374 -0.704"], "saddle 3": ["O -2.296 -1.638 0.451", "Hf -0.325 -1.482 0.096", "O 0.198 -3.352 -0.094", "O 1.705 -0.855 -0.714", "O -0.738 0.718 -0.231", "Si -0.072 2.361 -0.223", "F 0.618 3.853 0.129", "F -0.511 2.736 -1.749", "F -1.382 2.811 0.683", "O 1.457 1.659 -0.248", "O -0.807 -1.478 -2.176", "O 0.297 -1.034 1.960", "O 0.434 1.614 2.680", "H -2.947 -2.079 -0.112", "H 0.538 -4.207 -0.371", "H 1.900 -1.067 -1.640", "H 1.775 0.144 -0.617", "H 2.194 2.278 -0.148", "H -1.706 0.768 -0.178", "H -0.835 -0.615 -2.623", "H 0.888 -1.586 2.491", "H -0.465 1.859 2.942", "H -0.289 -2.063 -2.753", "H 0.371 0.655 2.446"], "intermediate 3": ["O -1.760 -2.005 -1.980", "Hf -0.466 -0.729 -1.264", "O 0.405 -0.023 -2.921", "O -0.703 -1.702 0.764", "O 0.935 0.463 -0.004", "Si 0.997 1.438 1.520", "F 1.749 2.686 0.648", "F 0.923 2.416 2.892", "F 2.487 0.779 1.941", "O 0.068 0.184 2.279", "O 1.233 -2.287 -1.259", "O -1.742 0.810 -0.816", "O -0.675 2.256 0.989", "H -2.423 -2.695 -2.079", "H 0.644 -0.496 -3.729", "H -1.583 -2.050 0.975", "H -0.457 -1.018 1.482", "H -0.438 0.472 3.051", "H 1.717 0.669 -0.538", "H 2.086 -2.016 -1.639", "H -1.177 1.730 0.261", "H -2.703 0.697 -0.800", "H 1.438 -2.735 -0.421", "H -0.555 3.157 0.649"], "saddle 4": ["O -2.085 -1.720 1.370", "Hf -0.738 -0.251 1.376", "O -1.143 0.598 3.086", "O 0.736 -1.759 2.193", "O -0.105 -0.818 -0.655", "Si 0.520 -0.061 -2.215", "F 1.020 0.656 -3.670", "F -0.706 -0.917 -3.026", "F 1.587 -1.369 -2.428", "O 1.736 0.829 -1.286", "O -1.714 1.237 0.221", "O 1.196 0.839 1.170", "O -0.638 1.304 -1.932", "H -2.187 -2.464 0.761", "H -1.250 1.200 3.828", "H 0.563 -2.707 2.073", "H 1.690 -1.625 2.059", "H 2.627 0.480 -1.433", "H -0.467 -1.693 -0.863", "H -1.220 1.340 -0.843", "H 1.499 0.893 0.178", "H 1.242 1.730 1.550", "H -1.912 2.106 0.600", "H -0.252 2.174 -2.113"], "intermediate 4": ["O -2.056 -1.765 1.386", "Hf -0.721 -0.294 1.372", "O -1.155 0.600 3.054", "O 0.766 -1.758 2.197", "O -0.141 -0.801 -0.669", "Si 0.513 -0.023 -2.231", "F 1.078 0.653 -3.685", "F -0.730 -0.851 -3.054", "F 1.535 -1.379 -2.432", "O 1.773 0.798 -1.283", "O -1.767 1.225 0.233", "O 1.175 0.840 1.144", "O -0.577 1.349 -1.944", "H -2.162 -2.545 0.826", "H -1.283 1.283 3.719", "H 0.613 -2.712 2.090", "H 1.718 -1.605 2.078", "H 2.637 0.378 -1.399", "H -0.513 -1.666 -0.900", "H -1.310 1.366 -0.712", "H 1.499 0.880 0.151", "H 1.213 1.735 1.517", "H -1.956 2.088 0.632", "H -0.148 2.204 -2.090"], "saddle 5": ["O 2.988 0.901 0.584", "Hf 1.433 -0.354 0.619", "O 2.441 -2.062 0.715", "O 0.077 1.438 1.011", "O 0.814 -0.298 -1.286", "Si -1.846 0.351 -2.111", "F -0.954 1.348 -3.133", "F -1.357 -0.935 -3.077", "F -3.318 0.634 -2.778", "O -2.256 -0.769 -0.871", "O -0.571 -1.308 1.033", "O 1.368 -0.368 2.939", "O -1.732 1.544 -0.886", "H 3.025 1.850 0.410", "H 2.195 -2.988 0.835", "H 0.514 2.305 1.014", "H -0.659 1.489 0.323", "H -2.411 -1.658 -1.223", "H 0.790 -1.039 -1.906", "H -0.978 -1.216 1.908", "H 1.040 0.428 3.390", "H 2.183 -0.624 3.401", "H -1.274 -1.082 0.341", "H -1.512 2.413 -1.254"], "the products' complex": ["O 3.032 -0.002 -1.436", "Hf 1.208 -0.821 -1.445", "O 1.805 -2.718 -1.576", "O 0.210 1.207 -1.163", "O 0.623 -0.611 -3.353", "Si -1.710 0.968 2.070", "F -1.204 1.879 3.408", "F -2.262 0.051 0.729", "F -3.260 1.097 2.571", "O -1.086 2.083 0.988", "O -0.845 -1.577 -0.789", "O 1.276 -0.703 0.812", "O -0.777 -0.348 2.527", "H 3.287 0.925 -1.338", "H 1.314 -3.547 -1.646", "H -0.266 1.573 -1.924", "H -0.266 1.531 -0.347", "H -0.642 2.840 1.398", "H 0.229 0.165 -3.772", "H -1.420 -0.986 -0.244", "H 0.500 -0.641 1.434", "H 1.986 -0.167 1.198", "H -1.407 -1.968 -1.477", "H -0.324 -0.231 3.377"], "saddle 6": ["O 2.411 1.098 -1.792", "Hf 0.342 1.227 -0.697", "O 0.170 -0.839 -1.679", "O 0.975 3.043 -0.104", "O -1.273 1.046 0.513", "Si -1.776 -0.533 2.544", "F -1.800 0.923 3.198", "F -3.030 -0.714 1.572", "F -2.258 -1.436 3.792", "O -0.390 -2.892 -0.090", "O -0.510 1.801 -2.433", "O 1.301 0.038 0.770", "O -0.381 -1.147 2.110", "H 2.638 0.240 -2.188", "H -0.395 -0.916 -2.464", "H 1.414 3.709 -0.651", "H 3.188 1.363 -1.272", "H 0.301 -3.569 -0.031", "H -2.095 1.528 0.350", "H -0.812 1.305 -3.204", "H 2.013 -0.576 0.542", "H -0.013 -1.641 -1.107", "H -0.390 -2.444 0.784", "H 0.369 -0.614 1.537"], "intermediate 5": ["O 2.651 -1.453 0.762", "Hf 1.418 -0.073 -0.010", "O -0.053 1.690 -0.428", "O 2.800 1.383 -0.281", "O -0.407 -1.032 0.160", "Si -1.801 -1.390 -0.527", "F -2.544 -0.397 -1.582", "F -2.468 -2.868 -0.473", "F -2.792 -0.848 0.738", "O -1.606 1.406 1.801", "O 0.950 0.573 2.148", "O 1.366 -0.753 -1.952", "O -0.802 -2.066 -2.062", "H 2.972 -1.505 1.672", "H -0.719 1.786 0.296", "H 2.693 2.291 -0.591", "H -2.167 0.636 1.574", "H -2.166 2.024 2.295", "H 0.025 0.921 2.230", "H 1.535 1.231 2.556", "H 1.931 -0.454 -2.677", "H 0.350 2.565 -0.545", "H -1.252 -2.107 -2.922", "H 0.086 -1.560 -2.180"], "saddle 7": ["O -0.362 -0.014 3.094", "Hf -0.315 0.715 1.224", "O -2.526 1.321 1.261", "O 0.057 2.612 1.796", "O 1.472 -0.013 0.629", "Si 2.360 -1.227 0.062", "F 3.075 -1.176 -1.401", "F 3.790 -0.805 0.823", "F 2.365 -2.696 0.772", "O 0.130 -0.005 -2.918", "O -0.413 1.643 -0.893", "O -1.157 -1.000 0.282", "O 0.803 -1.849 -0.904", "H -0.388 -0.952 3.329", "H -2.749 2.265 1.217", "H 0.004 3.440 1.303", "H -0.644 -0.311 -3.415", "H 0.402 -0.771 -2.368", "H -0.276 1.055 -1.691", "H -1.145 2.243 -1.104", "H -1.958 -0.973 -0.260", "H -3.171 0.856 0.704", "H 0.780 -2.790 -1.140", "H -0.135 -1.567 -0.403"]}, "run_times": ["search by a learned potential (OrbMol-v2) plus a model of solvation (24 atoms): 673 s on 32 vCPUs (Intel Xeon).", "convergence of saddles, with the descents to their ends, by B3LYP-D4 in C-PCM water, in PySCF, 7 runs (24 atoms): 493 to 1,500 s each on 8 vCPUs (AMD EPYC, Intel Xeon).", "relaxation of the lowest candidates by B3LYP-D4 in C-PCM water, in PySCF, 8 runs (12 to 24 atoms): 387 to 725 s each on 8 vCPUs (AMD EPYC, Intel Xeon).", "search by a learned potential (OrbMol-v2) plus a model of solvation, 5 runs (12 to 24 atoms): 128 to 2,583 s each on 16 vCPUs (AMD EPYC, Intel Xeon).", "vibrations by B3LYP-D4 in C-PCM water, in PySCF, 15 runs (12 to 24 atoms): 184 to 1,637 s each on 16 vCPUs (AMD EPYC, Intel Xeon).", "def2-TZVPD single points in PySCF, in four functionals in SMD water, and in ωB97M-V also in C-PCM and a vacuum, 16 runs (24 atoms): 483 to 962 s each on 8 vCPUs (AMD EPYC, Intel Xeon).", "relaxation of the lowest candidates by B3LYP-D4 in C-PCM water, in PySCF, 4 runs (3 to 12 atoms): 16 to 189 s each on 4 vCPUs (AMD EPYC).", "vibrations by B3LYP-D4 in C-PCM water, in PySCF, 4 runs (3 to 12 atoms): 7 to 235 s each on 4 vCPUs (AMD EPYC, Intel Xeon).", "search by a learned potential (OrbMol-v2) plus a model of solvation, 3 runs (3 to 9 atoms): 10 to 290 s each on 4 vCPUs (AMD EPYC).", "def2-TZVPD single points in PySCF, in four functionals in SMD water, and in ωB97M-V also in C-PCM and a vacuum, 5 runs (3 to 12 atoms): 18 to 290 s each on 4 vCPUs (AMD EPYC)."]}